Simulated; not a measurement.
{"formula": "SrH2", "space_group": "Pnma", "property": "relaxed structure and ground state", "method": {"name": "rev-vdW-DF2", "program": "VASP 6.6.1", "in_general": "The crystal is relaxed with density functional theory in VASP, a plane-wave PAW code, using rev-vdW-DF2, a nonlocal van der Waals functional, with spin. DFT starts from a learned potential's guess (PET-MAD or PET-OMat) where that lies near the starting structure, and from the starting structure too where the guess goes far. A few collinear magnetic orders are tried wherever a moment survives, and the relaxation keeps the starting symmetry unless such an order lowers it. All this is at 0 K, for perfectly ordered crystals, without zero-point energy, spin–orbit coupling or a Hubbard U. VASP gives the energies, forces and stresses, and our own optimiser moves the atoms and the cell, with the stress corrected for the finite cutoff."}, "values": {"volume_Å3_per_atom": 14.62, "density_g_per_cm3": 3.39, "formation_energy_eV_per_atom": -0.63, "band_gap_eV": 3.17, "least_direct_gap_eV": 3.89, "magnetic_order": "none"}, "structure": {"cell": {"a": 6.307, "b": 3.826, "c": 7.27}, "sites": [["Sr", "4c", 0.2397, 0.25, 0.1118], ["H", "4c", 0.3546, 0.25, 0.4279], ["H", "4c", 0.4729, 0.25, 0.8213]], "relaxed_in": "rev-vdW-DF2", "starting_structure": "a measured one, of the deuterated compound, from the Crystallography Open Database", "before_relaxation": {"space_group": "Pnma", "cell": {"a": 6.361, "b": 3.857, "c": 7.303}, "sites": [["Sr", "4c", 0.2393, 0.25, 0.1105], ["H", "4c", 0.37, 0.25, 0.42], ["H", "4c", 0.45, 0.25, 0.83]]}}, "measured": ["Measured at 293 K: a = 6.361 Å, b = 3.857 Å and c = 7.303 Å (European Journal of Solid State and Inorganic Chemistry 33, 453, 1996; COD 4030810). That crystal had deuterium in place of hydrogen. The relaxed volume is 2.1% smaller. In the measured cell, the relaxed fractional coordinates put every atom but H within 0.01 Å of its measured place, and every H within 0.16 Å."], "notes_on_the_results": {"notes": ["Relaxed SrH₂: space group Pnma, 12 atoms in the primitive cell, 14.62 Å³ per atom, 3.39 g/cm³", "Neighbours: Sr has 9 H at 2.41 to 2.79 Å. H1 has 4 Sr (3 at 2.41 and 1 at 2.45 Å). H2 has 5 Sr (1 at 2.57, 2 at 2.68 and 2 at 2.79 Å). The shortest Sr–Sr distance is 3.74 Å.", "DFT ends in this structure both from the starting structure and from a learned potential's guess.", "Formation energy: −0.630 eV per atom, from fcc Sr (space group Fm-3m) and H₂ molecules.", "Magnetism: no moments survive from a start with parallel spins.", "Band gap (rev-vdW-DF2): 3.17 eV, indirect, from Γ to a point near k = (0.46, 0.36, 0). The least direct gap is 3.89 eV, at a point near k = (0, 0, 0.28). Here k is in the reciprocal axes of the conventional cell."]}, "run_times": {"this_calculation": ["VASP, rev-vdW-DF2 single point, 3 runs (12 atoms): from 32 s (45 k-points, spin-polarised, light settings) to 39 s (108 k-points) on 16 vCPUs, summing to 1.8 min.", "The learned potential PET-OMat, finite-difference Hessian to precondition DFT's relaxation, 2 runs (12 atoms): 8 to 9 s each on 4 vCPUs (Intel Xeon).", "VASP, rev-vdW-DF2 relaxation, 2 runs (12 atoms): 61 s (45 k-points, 3 steps) and 94 s (24 k-points, 4 steps) on 16 vCPUs.", "VASP, rev-vdW-DF2 single point with band energies (12 atoms, 54 k-points, bands at 119 k-points): 94 s on 16 vCPUs (Intel Xeon).", "Together these used 96 vCPU-minutes."]}}